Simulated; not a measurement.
{"formula": "TaRuRhGe", "space_group": "I-4m2", "property": "relaxed structure and formation energy", "method": {"name": "r²SCAN", "program": "dft", "known_error": "On alloys and other crystals with few anions or none in our tests, it missed measured formation enthalpies by 0.05 eV per atom and volumes by 1.5% on average. Its competing phases and elements may have used any of our builds. Put on one zero, their energies agreed within 0.13 meV per atom in nine of ten, but about one magnetic run in fifty ended in another state."}, "notes": ["A learned potential took the relaxation's first steps, and DFT finished it. No distortion of lower symmetry was looked for, except any that an order of spins or orbitals brings, so the crystal may be unstable against one.", "The values with spin–orbit coupling rest on a further run, with no atom moved. All the others leave it out.", "The hull is built from a list of measured and predicted phases of these elements, in the same method. Most of those were relaxed by a learned potential and then loosely by DFT, which in a few left the potential's cell as it was.", "In our tests the cohesive energies of 22 transition metals missed by 0.4 eV per atom on average, and a compound carries its elements' errors in proportion.", "The states at the Fermi level are averaged over about 0.1 eV.", "The formation energy is relative to bcc Ta, hcp Ru, fcc Rh and diamond Ge.", "Our list of phases has no other structure of this formula, so none was compared."], "structure": {"cell": {"a": 4.01, "c": 7.31}, "sites": [["Ta", "2a", 0, 0, 0], ["Ru", "2c", 0, 0.5, 0.25], ["Rh", "2d", 0, 0.5, 0.75], ["Ge", "2b", 0, 0, 0.5]], "relaxed_in": "r²SCAN", "before_relaxation": {"source": "a calculated one from the Alexandria database", "space_group": "I-4m2", "cell": {"a": 4.043, "c": 7.371}, "sites": [["Ta", "2a", 0, 0, 0], ["Ru", "2c", 0, 0.5, 0.25], ["Rh", "2d", 0, 0.5, 0.75], ["Ge", "2b", 0, 0, 0.5]]}}, "values": {"formation_energy_eV_per_atom": -0.481, "energy_above_hull_meV_per_atom": 50, "cohesive_energy_eV_per_atom": 6.37, "band_gap_eV": 0.0, "states_at_fermi_level_per_eV_per_atom": 0.21, "unenhanced_sommerfeld_coefficient_mJ_per_K2_per_mol_of_atoms": 0.48, "density_g_per_cm3": 12.93, "volume_Å3_per_atom": 14.69, "magnetic_order": "none", "formation_energy_with_spin_orbit_eV_per_atom": -0.482, "band_gap_with_spin_orbit_eV": 0.0, "states_at_fermi_level_with_spin_orbit_per_eV_per_atom": 0.19, "dimensions_of_bonding": 3, "is_polar": false, "nearest_neighbours_Å": {"Ru–Ge": 2.71, "Ta–Rh": 2.71, "Ta–Ru": 2.71}, "neighbours": {"Ta": "4 Ru at 2.71 Å, 4 Rh at 2.71 Å and 4 Ge at 2.84 Å [cuboctahedron]", "Ru": "4 Ta at 2.71 Å, 4 Ge at 2.71 Å and 4 Rh at 2.84 Å [cuboctahedron]", "Rh": "4 Ta at 2.71 Å, 4 Ge at 2.71 Å and 4 Ru at 2.84 Å [cuboctahedron]", "Ge": "4 Ru at 2.71 Å, 4 Rh at 2.71 Å and 4 Ta at 2.84 Å [cuboctahedron]"}, "lowest_mixture_of_other_formulas": [{"formula": "Ta2Ru3Ge2", "space_group": "R3m", "share_of_atoms": 0.583, "formation_energy_eV_per_atom": -0.469, "structure_is_from": "OQMD"}, {"formula": "TaRh3", "space_group": "Pm-3m", "share_of_atoms": 0.222, "formation_energy_eV_per_atom": -0.649, "structure_is_from": "the Materials Project"}, {"formula": "RhGe", "space_group": "Pnma", "share_of_atoms": 0.111, "formation_energy_eV_per_atom": -0.558, "structure_is_from": "the Materials Project"}, {"formula": "TaRhGe", "space_group": "F-43m", "share_of_atoms": 0.083, "formation_energy_eV_per_atom": -0.616, "structure_is_by_analogy": true}], "energy_above_that_mixture_meV_per_atom": 50}, "notes_on_the_results": {"notes": ["No lower state came from starting with parallel or opposed spins.", "Its electrons could fill whole bands, but these overlap the next by at least 0.84 eV."]}, "run_times": {"relaxation_and_ground_state": ["The learned potential PET-MAD, first guess at the structure, which DFT may not use (4 atoms): 16 s on 4 vCPUs (AMD EPYC).", "r²SCAN single point, 8 runs: from 6 s (4 atoms, 144 k-points, spin-polarised) to 24 s (8 atoms, 288 k-points, spin-polarised, light settings) on 4 vCPUs, summing to 1.7 min.", "r²SCAN relaxation (4 atoms, 9×9×9 k-mesh, 6 steps): 12 s on 4 vCPUs (AMD EPYC).", "r²SCAN relaxation (4 atoms, 3,456 k-points, 4 steps): 11 s on 16 vCPUs (AMD EPYC).", "r²SCAN single point with band energies (4 atoms, 800 k-points, bands at 301 k-points): 18 s on 4 vCPUs (Intel Xeon).", "r²SCAN single point with density of states (4 atoms, 14×14×14 k-mesh): 27 s on 4 vCPUs (AMD EPYC).", "r²SCAN+SOC single point with density of states (4 atoms, 14×14×14 k-mesh): 23 s on 16 vCPUs (AMD EPYC).", "Together these used 21 vCPU-minutes."]}}